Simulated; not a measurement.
{"property": "core-level binding energies and their shifts (XPS)", "surface": "hydroxylated hexagonal La₂O₃(0001), with 10.0 OH per nm²", "species": "What this step leaves on the surface.", "step": "First ligand exchange, on hydroxylated hexagonal La₂O₃(0001), with 10.0 OH per nm²: Ta(NMe₂)₅ binds at O–H and loses NMe₂ as HNMe₂", "equation": "O–H* + Ta(NMe₂)₅ → O–Ta(NMe₂)₄* + HNMe₂", "notation": "A star marks what is bound to the surface. NMe₂ is dimethylamido.", "molecules": ["Ta(NMe₂)₅, pentakis(dimethylamido)tantalum (PDMAT)", "HNMe₂, dimethylamine"], "structure_from": "r²SCAN+rVV10 in our DFT code relaxed it, after a search with a learned potential. In that functional the step's energy is -1.82 eV, where a negative one is downhill. That doesn't show that the step occurs, and the product may have lower forms.", "series": ["Core levels after a step on several surfaces: Ta(NMe₂)₅ binds at X–H and loses NMe₂ as HNMe₂, changing the surface", "Core levels after a step on hydroxylated hexagonal La₂O₃(0001), with 10.0 OH per nm²: TaL₅ binds at O–H and loses L as HL, changing the ligand L", "Core levels after a step on hydroxylated hexagonal La₂O₃(0001), with 10.0 OH per nm²: Ta(NMe₂)₅ loses one NMe₂ after another, the first as it arrives from the gas, changing the number of ligands already lost"], "slab": "The slab was cut from the bulk crystal, with 2 layers of five planes, of which the lowest is held. Water was split on it, at places that were sought with the learned potential PET-MAD and ranked in r²SCAN+rVV10. Its top layer is an oxyhydroxide, with one OH in twelve buried. Its back is bare and relaxed. Here its cell has 60 O, 36 La, 35 H, Ta, 8 C and 4 N in all, on 1.20 nm², which makes 0.83 of the added species per nm². The ending has many forms. This is the lowest that a search found in this cell, and an adsorbate may bring about a lower one. The clean face is metastable, as a rearranged form of a slab of 108 atoms lies about 0.2 eV lower in r²SCAN+rVV10.", "definition": "A binding energy is the energy that takes one electron out of that atom's core shell, with the other electrons relaxed and the nuclei held, as in the main line of an X-ray photoelectron spectrum (XPS). It counts from the clean face's vacuum level, with the substrate's own lines held where they are on the clean face, as spectra are aligned in practice. A measured spectrum counts from the sample's Fermi level, and so lies several eV lower, so it's the distances between the lines here, the substrate's included, that compare with one. A shift is this line less the other, so that a positive one is a higher binding energy. Its initial-state part is the change in the depth of the shell's Kohn–Sham level without a hole, and its final-state part is the rest, which is negative where the hole is better screened. Satellites, multiplets and vibrations are left out.", "method": "Plane-wave PAW DFT in VASP 6.6.1, in r²SCAN, HSE06 and PBEsol, all on that one structure, with a cutoff of 450 eV, real-space projectors, Gaussian smearing of 0.05 eV, the Γ point, and the Coulomb kernel cut off across the vacuum. The PAW files are O, La, H, Ta_pv, C and N_GW. Each energy is the difference of two self-consistent total energies, with and without the hole (ΔSCF). The hole is spherical and has no spin, and the rest of the core is frozen. The runs have no spin. The electron leaves the slab. Our own classical correction turns the thin slab, with a hole in every cell, into a thick solid with one hole. It treats the hole as a charge in a layered dielectric (after Komsa and Pasquarello, Phys. Rev. Lett. 110, 095505, 2013), whose permittivity is the slab's own answer to a field in r²SCAN. With a hole the bands' fillings are held, with few or no empty bands, so VASP's warnings of too few bands and of their order are expected. The energy is minimised until a step gains under 3 meV, or for at most 16 steps (twice, if those still gain over 30), in PBEsol from the ground state's orbitals, and then in each other functional from the last one's. That aims at the state which grows out of the ground state, though where the hole pulls an empty level down, electrons can drift into it. Charges are Bader's, from critic2, and count the hole's own. They're only a rough guide to a shift, since a hole makes its atom's basin swell, and the border between two atoms of one element moves easily. So a species' gain of Bader electrons overstates what the hole draws from the slab, most of all where its atom is bonded to the surface. A bond here is a distance within about 0.4 Å of the sum of two covalent radii.", "scale": "The calculation gives only differences, so each functional is made to match one measured line of each element, which no shift depends on: Ta 4f7/2 at 21.6 eV from the Fermi level in tantalum (as given by the X-Ray Data Booklet), with HSE06 made to match r²SCAN on TaCl5 gas instead; N 1s at 405.52 eV in NH3 gas (as given by Jana and Herbert, 2023); C 1s at 290.84 eV in CH4 gas (as given by Wang and Chong, 2025); O 1s at 539.9 eV in H2O gas (as given by Ozaki et al., 2016). ", "known_errors": "Our lab check was on OH, water and small molecules on oxides, half of them on TiO₂. r²SCAN missed 14 measured shifts between two lines of one element in one sample by 0.30 eV on average, or 11% of their mean size (HSE06 by 0.31 eV and PBEsol by 0.29 eV), and by 1.1 at most, and had the right sign in 14 of the 14 of 0.2 eV or more. It missed 4 distances between lines of unlike elements by 0.34 eV on average, or 0.16% (HSE06 by 0.26 eV and PBEsol by 0.53 eV), and by 0.5 at most. That met our own marks. It had no case like this one, with such a species on this sort of substrate, so these values' errors may be larger. A transition metal's own line in a compound is less sure: r²SCAN missed 6 measured shifts of Ti, Cr, Fe and Co between gases by 0.45 eV on average, or 18% (HSE06 by 0.30 eV). The scale of Ta is set in a metallic crystal, and carries over to other materials less well. On such scales r²SCAN's binding energies of gases were off from measurements by -0.1 to +0.1 eV for Sn, -1.2 to -0.3 eV for Ti, -1.1 to -0.3 eV for Cr, +0.3 to +0.4 eV for Fe and +0.2 to +0.9 eV for Co (at most 0.3%), and no other element was tested. A distance between such a line and another element's has that error too, and shifts between like compounds should be surer. On the molecules by which we chose the PAW files, r²SCAN's shifts differed on average from those of all-electron PySCF, whose whole core relaxes, by 0.19 eV for Ta (6%; 3 molecules; 0.07 eV in the final-state part alone), 0.04 eV for N (1%; 8 molecules; 0.02 eV in the final-state part alone), 0.05 eV for C (1%; 10 molecules; 0.03 eV in the final-state part alone) and 0.03 eV for O (2%; 8 molecules; 0.05 eV in the final-state part alone). In tests on a few insulators and semiconductors, a line moved by 0.03 eV on average and 0.16 at most with the holes twice as far apart, at the same coverage (21 holes, in PBEsol); by 0.03 eV on average and 0.10 at most with a thicker slab (9 holes, in PBEsol); by 0.01 eV on average and 0.08 at most with a finer k-mesh (15 holes, in PBEsol); by 0.03 eV on average and 0.13 at most with a cutoff of 600 eV and exact projectors (9 holes, in r²SCAN). Between our thin slabs of one compound, the distance of the substrate's own lines from each other varies by up to about 0.4 eV (0.7 in SrTiO₃). No shift of a surface species from a free molecule was checked against measurements, and such a one also has the error of the face's vacuum level. The lines are for this coverage, and include the field of the species in the other cells. In three PBEsol tests outside metals, a quarter of the coverage moved a line by 0.14 to 0.37 eV, or 14 to 27% of the species' change to the vacuum level. A line also depends on its structure: bonds 0.02 Å shorter moved one molecule's Hf 4f by 0.22 eV.", "not_calculated": "La's line, which charge transfer splits in two.", "substrate": {"about": "Its own lines are of a hole on one atom near the clean slab's middle, which is only 6 Å under its outermost atoms, moved by their initial-state shifts to the mean of that element's atoms there.", "doubt": "The energy of the hole in O was slow to settle, so such a line, and the shifts from it, are less sure.", "binding_energy_eV": {"O 1s": {"r²SCAN": 532.08, "HSE06": 532.0, "PBEsol": 532.34}}, "standard_deviation_of_those_atoms'_levels_in_r²SCAN_eV": {"O": 0.11}, "electronic_permittivity_in_the_slab's_middle_in_r²SCAN": 4.2, "change_of_the_vacuum_level_from_the_clean_face's_in_r²SCAN_eV": 0.5}, "lines": [{"line": "Ta 4f7/2", "atom": "Ta1", "which_is": "Ta in C8H24N4Ta, bonded to 4 N, and to 2 O of the surface", "atoms_like_it_with_itself": 1, "bond_lengths_ang": {"N": [2.05, 2.07, 2.1, 2.17], "surface O": [1.89, 2.2]}, "height_over_the_clean_face's_outermost_heavy_atom_ang": 1.7, "doubt": "Its energy was slow to settle, as La₂O₃'s is without a hole too, and so is a little less sure.", "binding_energy_eV": {"r²SCAN": 28.38, "HSE06": 28.38, "PBEsol": 27.85}, "shifts": [{"from": "free Ta(NMe2)5's Ta bonded to 5 N", "eV": {"r²SCAN": -1.0, "HSE06": -0.96, "PBEsol": -1.05}, "initial-state_part_in_r²SCAN_eV": -0.24, "final-state_part_in_r²SCAN_eV": -0.76}], "in_r²SCAN": {"bader_charge_without_and_with_the_hole_e": [2.7, 2.45], "species'_gain_of_bader_electrons_with_the_hole": 0.36, "correction_for_the_hole's_images_already_included_eV": 3.43}}, {"line": "N 1s", "atom": "N2", "which_is": "N in C8H24N4Ta, bonded to 2 C and Ta", "atoms_like_it_with_itself": 4, "bond_lengths_ang": {"C": [1.45, 1.45], "Ta": [2.17]}, "hydrogen_bonds": ["accepted from O, 2.06 Å from the H"], "height_over_the_clean_face's_outermost_heavy_atom_ang": 1.8, "doubt": "Its energy was slow to settle, as La₂O₃'s is without a hole too, and so is a little less sure.", "binding_energy_eV": {"r²SCAN": 401.25, "HSE06": 401.3, "PBEsol": 401.39}, "shifts": [{"from": "free Ta(NMe2)5's N bonded to 2 C and Ta (the mean of 5 such atoms, at 402.88 eV in r²SCAN, which lie from 402.74 to 403.32)", "eV": {"r²SCAN": -1.63, "HSE06": -1.64, "PBEsol": -1.66}, "initial-state_part_in_r²SCAN_eV": -0.81, "final-state_part_in_r²SCAN_eV": -0.82}], "in_r²SCAN": {"bader_charge_without_and_with_the_hole_e": [-1.27, -1.2], "species'_gain_of_bader_electrons_with_the_hole": 0.16, "range_of_the_like_atoms'_initial-state_shifts_from_this_one_eV": [-0.17, 0.04], "correction_for_the_hole's_images_already_included_eV": 3.4}}, {"line": "C 1s", "atom": "C3", "which_is": "C in C8H24N4Ta, bonded to 3 H and N", "atoms_like_it_with_itself": 8, "bond_lengths_ang": {"H": [1.1, 1.1, 1.1], "N": [1.45]}, "height_over_the_clean_face's_outermost_heavy_atom_ang": 4.1, "doubt": "Its energy was slow to settle, as La₂O₃'s is without a hole too, and so is a little less sure.", "binding_energy_eV": {"r²SCAN": 289.34, "HSE06": 289.36, "PBEsol": 289.29}, "shifts": [{"from": "free Ta(NMe2)5's C bonded to 3 H and N", "eV": {"r²SCAN": -1.33, "HSE06": -1.33, "PBEsol": -1.35}, "initial-state_part_in_r²SCAN_eV": -0.49, "final-state_part_in_r²SCAN_eV": -0.84}], "in_r²SCAN": {"bader_charge_without_and_with_the_hole_e": [0.35, -0.74], "species'_gain_of_bader_electrons_with_the_hole": 0.17, "range_of_the_like_atoms'_initial-state_shifts_from_this_one_eV": [-0.28, 0.22], "correction_for_the_hole's_images_already_included_eV": 3.65}}, {"line": "O 1s", "atom": "O4", "which_is": "surface O bonded to H and 2 La, and to Ta of the species", "atoms_like_it_with_itself": 1, "bond_lengths_ang": {"H": [0.96], "La": [2.58, 2.64], "species Ta": [2.2]}, "hydrogen_bonds": ["donated to O, 2.30 Å from the H"], "height_over_the_clean_face's_outermost_heavy_atom_ang": 0.1, "doubt": "Its energy was slow to settle, as La₂O₃'s is without a hole too, and so is a little less sure.", "binding_energy_eV": {"r²SCAN": 534.64, "HSE06": 534.63, "PBEsol": 534.63}, "shifts": [{"from": "the substrate's own line", "eV": {"r²SCAN": 2.55, "HSE06": 2.62, "PBEsol": 2.29}, "initial-state_part_in_r²SCAN_eV": 1.47, "final-state_part_in_r²SCAN_eV": 1.08}], "in_r²SCAN": {"bader_charge_without_and_with_the_hole_e": [-1.32, -0.87], "correction_for_the_hole's_images_already_included_eV": 3.26}}, {"line": "O 1s", "atom": "O5", "which_is": "surface O bonded to 2 La, and to Ta of the species", "atoms_like_it_with_itself": 1, "bond_lengths_ang": {"La": [2.54, 2.58], "species Ta": [1.89]}, "height_over_the_clean_face's_outermost_heavy_atom_ang": 0.1, "doubt": "Its energy was slow to settle, as La₂O₃'s is without a hole too, and so is a little less sure.", "binding_energy_eV": {"r²SCAN": 532.84, "HSE06": 532.81, "PBEsol": 532.99}, "shifts": [{"from": "the substrate's own line", "eV": {"r²SCAN": 0.76, "HSE06": 0.8, "PBEsol": 0.65}, "initial-state_part_in_r²SCAN_eV": 0.63, "final-state_part_in_r²SCAN_eV": 0.13}], "in_r²SCAN": {"bader_charge_without_and_with_the_hole_e": [-1.23, -0.77], "correction_for_the_hole's_images_already_included_eV": 3.3}}], "agreement_of_the_functionals": {"shifts_whose_sign_they_agree_on": 5, "shifts_whose_sign_they_disagree_on": 0, "their_mean_span": "0.13 eV, or 9% of the shifts' mean size"}, "clean_face's_top_atoms'_binding_energies_in_r²SCAN_eV": ["O bonded to H and 2 La, 0.0 Å deep: 534.17", "O bonded to H and 3 La, 0.3 Å deep: 534.66", "O bonded to 4 La, 2.4 Å deep: 532.16", "O bonded to 6 La, 3.3 Å deep: 531.82", "O bonded to 5 La, 3.2 Å deep: 531.90"], "structure": {"about": "In Å, with z along the outward normal. The atoms with lines are numbered, and the rest of the species and the slab's nearest atoms follow.", "cell_ang": [[11.786, 0.0, 0.0], [-5.893, 10.207, 0.0], [0.0, 0.0, 27.0]], "atoms": ["Ta1 0.00 0.00 0.00", "N2 0.59 2.09 0.10", "C3 1.66 0.14 2.46", "O4 1.52 -0.20 -1.58", "O5 -0.98 -0.10 -1.62", "C -1.78 -2.45 0.39", "N -0.43 -1.97 0.56", "C 0.27 -2.91 1.43", "H -1.80 -3.46 -0.05", "H -2.35 -1.77 -0.25", "H -2.32 -2.51 1.35", "H 1.29 -2.59 1.60", "H 0.29 -3.92 0.98", "H -0.23 -3.00 2.40", "C -0.33 3.17 0.40", "C 1.91 2.53 0.50", "H -1.36 2.91 0.19", "H -0.08 4.08 -0.17", "H -0.29 3.45 1.47", "H 2.68 1.81 0.24", "H 1.97 2.72 1.59", "H 2.16 3.50 0.03", "C -2.90 1.08 0.53", "N -1.69 0.50 1.05", "C -1.84 0.20 2.45", "H -2.78 1.28 -0.54", "H -3.18 2.02 1.03", "H -3.76 0.40 0.65", "H -2.80 -0.29 2.66", "H -1.05 -0.48 2.79", "H -1.80 1.10 3.09", "C 2.96 -1.03 0.85", "N 1.73 -0.34 1.09", "H 3.82 -0.34 0.74", "H 3.23 -1.71 1.68", "H 2.89 -1.64 -0.05", "H 1.55 -0.69 3.19", "H 2.57 0.69 2.74", "H 0.82 0.82 2.60", "H 2.39 0.11 -1.30", "H -1.28 2.58 -1.67", "H 0.20 -2.67 -1.09", "H 3.91 3.60 -1.02", "H 1.57 2.47 -1.68", "H 4.38 -0.95 -1.49", "H -3.78 -3.29 -1.05", "H -3.82 -0.62 -1.47", "H 4.06 -3.39 -0.99", "La 0.24 1.05 -3.53", "La 2.25 -1.96 -3.32", "La -1.80 -1.93 -3.23", "H -3.54 3.77 -0.94", "O -3.76 -3.34 -2.00", "O 1.91 2.58 -2.58", "O 4.11 -3.28 -1.94", "O -1.36 2.68 -2.62", "O -3.96 -0.52 -2.42", "O 0.28 -3.05 -1.99", "O 4.29 3.82 -1.88", "O 4.35 -0.50 -2.34", "La -3.58 1.69 -3.44", "O -3.76 3.87 -1.87", "O 0.21 -1.28 -4.23"]}, "run_times": ["the ground state of a slab in VASP, in PBEsol and then r²SCAN and then HSE06, with its answer to a field (144 atoms): 5,569 s on 16 vCPUs (AMD EPYC).", "a core hole of a slab in VASP, in PBEsol and then r²SCAN and then HSE06, 5 runs (144 atoms): 1,943 to 4,655 s each on 16 vCPUs (AMD EPYC, Intel Xeon)."]}